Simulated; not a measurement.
{"formula": "Cs2PuI4Cl2", "space_group": "C2/m", "property": "magnetic ground state among collinear orders", "method": {"name": "r²SCAN+rVV10", "program": "dft", "known_error": "On compounds of Ce, Yb and the actinides in our tests, it told rightly whether a magnet has a net moment or is an antiferromagnet in 29 of 41, and gave moments to 30 of 43 that have no magnetic order."}, "notes": ["The moments are spins alone, and a site's is that within a sphere whose radius is about 0.4 of its atom's shortest bond.", "The values with spin–orbit coupling rest on a further run, with no atom moved and the spins started along c. All the others leave it out. A small change in an actinide's spin doesn't show that the coupling matters little.", "A partly filled 5f shell has several states in r²SCAN, and a calculation can end in one that is up to 0.1 eV per atom above the lowest, with another gap and another ranking of the magnetic orders.", "The moments on plutonium are the spins alone, without the orbital moment, which opposes the spin and is usually as large or larger. The real moments on plutonium, and their order, may be quite different, or they may vanish.", "r²SCAN puts the filled 5f levels of plutonium too high and the empty ones too low, so the real gap may be much wider than r²SCAN's, as it was by 1.5 to 2 eV in our tests of three dioxides."], "caution": "Some of these results are doubtful; see the notes after them.", "values": {"magnetic_order": "antiferromagnetic", "kind_of_order_is_decided_in_this_method": false, "net_moment_μB_per_formula_unit": 0.0, "site_moments_μB": {"Pu": [4.01, -4.01], "I": [0.05, -0.05], "Cl": [0.03, -0.03]}, "with_spin_orbit": {"sizes_of_spin_moments_μB": {"Pu": 3.8}}, "without_it_on_the_same_k_points": {"sizes_of_spin_moments_μB": {"Pu": 4.01}}, "list_of_orders": [{"order": "spins opposed in none of the Pu–Pu pairs at 6.64 Å and all at 7.88 Å", "energy_meV_per_magnetic_atom": -0.2}, {"order": "the ground state's order (spins opposed in all of the Pu–Pu pairs at 6.64 Å and half at 7.88 Å)", "energy_meV_per_magnetic_atom": -0.1}, {"order": "parallel spins", "energy_meV_per_magnetic_atom": 0}, {"order": "spins opposed in all of the Pu–Pu pairs at 6.64 Å and all at 7.88 Å", "energy_meV_per_magnetic_atom": 0.0}]}, "structure": {"cell": {"a": 13.412, "b": 8.186, "c": 6.768, "beta": 98.62}, "sites": [["Cs", "4i", 0.3415, 0, 0.7033], ["Pu", "2a", 0, 0, 0], ["I", "8j", 0.1028, 0.2555, 0.785], ["Cl", "4i", 0.1482, 0, 0.29]], "relaxed_in": "r²SCAN+rVV10", "starting_structure": "a calculated one from the Alexandria database"}, "ground_state": {"method": "r²SCAN+rVV10", "program": "dft", "energy_above_hull_meV_per_atom": 20}, "notes_on_the_results": {"notes": ["By their coarse meshes of k-points, the list's energies can be several meV off.", "The magnetic order is undecided, since the orders that were compared may have ended in different structures or states. The values are for the one that ends lowest. Spins are opposed in all of the Pu–Pu pairs at 6.77 Å and in half at 7.86 Å. The spins form alternating (1 1 −1) layers, 5.0 Å apart. With its spins parallel, the net moment is 4.00 μB per formula unit, which counts the spin outside the spheres too.", "This is the lowest state found from six collinear starts. The list's distances and energies, per Pu, are from rougher runs with fewer k-points, on the structure relaxed from parallel spins. With the two compared states relaxed and with the full k-points, this state lies 49 meV per Pu below parallel spins. The order that is lowest in the list has no final run to set against this one, so the pattern of the opposed spins is in doubt. The list leaves out further states, from +0.1 up.", "This order ends lower than in the list, after a relaxation that strains the crystal by up to 2.7% and shifts atoms by up to 0.04 Å.", "The spins lie far apart for so large a coupling. So the final difference probably comes from a distortion or a state that only one of the orders reached."]}}